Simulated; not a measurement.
{"material": "amorphous Ge₄₃S₄₀Te₁₇", "nominal_atomic_percent": {"Ge": 43.0, "S": 40.0, "Te": 17.0}, "how_its_cells_were_made": "A learned potential (a NEP) cooled 6 melts of about 100 atoms (starting temperature 1200 K) at 0.7 K/ps, under 0.3 GPa, and another, PET-MAD, annealed them. VASP, in r²SCAN+rVV10 without spin, then relaxed each glass's atoms and volume at 0 K. The melts were cooled under a load, which was chosen to bring six trial glasses near their measured densities. So fast a quench leaves more disorder than a real glass has, and the composition may really crystallise or unmix.", "cell": "Number 5 of 6. One cell's values scatter about the glass's.", "atoms_in_the_cell": {"Ge": 43, "S": 40, "Te": 17}, "structure": {"method": "A learned potential's quench, last relaxed in r²SCAN+rVV10 by our DFT code.", "cubic_cell_side_angstrom": 14.005, "positions_angstrom": {"Ge": [[3.56, 4.49, 10.96], [10.98, 11.93, 3.08], [12.1, 4.31, 1.09], [10.84, 0.3, 7.55], [12.27, 10.69, 11.49], [4.09, 4.16, 4.91], [1.68, 4.27, 0.78], [9.49, 2.96, 5.64], [7.72, 7.18, 12.37], [9.93, 4.01, 13.8], [2.1, 6.5, 11.83], [8.38, 13.6, 0.01], [4.52, 12.78, 13.15], [6.27, 10.94, 10.58], [12.34, 9.13, 1.58], [5.12, 6.73, 6.84], [12.12, 6.9, 12.1], [0.32, 8.58, 10.29], [3.73, 9.57, 13.01], [0.29, 13.37, 1.64], [3.01, 2.13, 10.2], [2.7, 11.8, 6.07], [10.58, 5.82, 4.37], [9.2, 11.12, 0.02], [1.89, 2.73, 2.81], [1.77, 5.98, 6.47], [9.36, 9.0, 12.7], [8.38, 1.73, 12.49], [1.08, 2.21, 5.28], [10.95, 5.77, 6.95], [2.48, 10.73, 2.68], [8.6, 8.06, 1.67], [2.46, 9.31, 5.77], [7.32, 9.55, 7.65], [5.66, 7.14, 10.74], [4.57, 0.51, 9.12], [0.52, 13.9, 9.09], [11.53, 1.05, 0.71], [12.53, 10.19, 6.95], [4.02, 6.6, 1.33], [7.31, 0.73, 7.07], [9.39, 9.53, 4.71], [4.58, 12.57, 7.54]], "S": [[11.37, 11.22, 0.73], [11.43, 1.83, 5.99], [10.81, 2.09, 12.77], [0.98, 8.07, 6.9], [6.05, 10.17, 12.65], [13.03, 13.15, 3.41], [12.39, 2.41, 2.25], [7.99, 3.13, 0.36], [8.18, 10.24, 9.79], [8.93, 0.84, 8.58], [13.41, 10.41, 9.31], [2.1, 0.65, 1.85], [13.88, 9.21, 12.41], [3.45, 5.81, 7.97], [5.99, 5.12, 5.56], [4.21, 7.17, 12.89], [6.54, 12.72, 6.47], [7.89, 1.5, 5.09], [2.64, 5.82, 4.42], [2.5, 8.27, 10.31], [3.16, 2.61, 6.21], [11.61, 9.55, 3.8], [3.34, 12.34, 4.0], [5.87, 2.03, 8.12], [10.51, 7.83, 0.48], [6.84, 7.25, 8.16], [1.27, 9.31, 3.86], [1.7, 6.49, 1.12], [8.06, 10.22, 1.8], [1.11, 2.05, 9.04], [9.77, 0.19, 1.76], [8.77, 7.35, 3.8], [7.2, 6.74, 0.57], [13.14, 13.88, 13.77], [4.6, 8.57, 5.58], [5.74, 4.84, 10.52], [10.83, 8.75, 11.04], [1.27, 11.46, 0.94], [9.6, 3.94, 3.64], [9.05, 4.4, 7.23]], "Te": [[0.37, 12.88, 6.65], [2.54, 0.87, 12.46], [4.48, 9.42, 1.69], [9.66, 5.36, 11.58], [13.24, 6.34, 9.7], [13.82, 4.34, 6.47], [4.54, 10.31, 8.79], [1.85, 12.57, 10.85], [10.14, 8.46, 7.15], [6.06, 13.62, 1.18], [12.06, 0.11, 9.82], [10.46, 11.96, 6.57], [4.56, 2.97, 2.73], [6.16, 13.54, 11.05], [13.71, 4.05, 13.07], [3.91, 3.57, 13.45], [12.68, 6.16, 2.8]]}}, "density": {"method": "The volume that VASP's r²SCAN+rVV10 gave after the learned potential's quench.", "known_error": "It was about 4% under the measured density in 32 chalcogenide glasses and films.", "g_per_cm3": 3.97}, "thermal_conductivity": {"method": "Calculated by the harmonic theory of Allen and Feldman, in r²SCAN+rVV10 without spin, by our plane-wave PAW DFT code. That relaxed the cell's atoms again at its volume, to 0.003 eV/Å, and found its force constants by perturbation theory, at 300 eV and Γ. They were interpolated to 4×4×4 wavevectors, with the long-ranged forces of the Born charges. A mode's diffusivity sums its couplings to the others by the heat flux, and we gave that sum's delta function a Gaussian's standard deviation of 0.5 meV, which is four spacings of the lower half of the modes. The modes have Bose–Einstein statistics, and the structure is frozen at every temperature. Anharmonicity, the long free paths of sound waves, any electrons' heat and a film's interfaces are left out.", "known_error": "It usually reads low, and it failed its check on changes. For about 35 chalcogenide glasses and films at room temperature, it gave a median of about 0.75 of the measured value, and 0.6 to 1.15 for eight in ten. Most bulk selenides read about 0.7, as did Ge₂Sb₂Te₅, the best-measured film, while one laboratory's films and two Te-rich glasses mostly read high. It followed the changes among bulk Ge–Ga–Se glasses, but among like tellurides it did worse than assuming none. Other temperatures are unchecked, and many such glasses soften or crystallise below 600 K.", "at_300_k_w_per_m_k": 0.176, "along_x_y_and_z_at_300_k_w_per_m_k": [0.161, 0.223, 0.144], "by_temperature_w_per_m_k": {"100 K": 0.152, "150 K": 0.165, "200 K": 0.171, "250 K": 0.174, "300 K": 0.176, "400 K": 0.178, "500 K": 0.179, "600 K": 0.179}}, "dielectric_response": {"method": "Perturbation theory in r²SCAN+rVV10 by our DFT code, on one shifted k-point, with the ions' part from the harmonic modes at Γ. One soft mode can dominate that part in a cell.", "known_error": "These weren't checked against measurements, and defect levels in a quenched cell's gap can inflate them. In 99 chalcogenide cells the electronic constant was a median 6% above that of a method in VASP, and the static one 9%. In this cell, the program warned that the k-points may be too few for this response.", "electronic_dielectric_constant": 8.89, "static_dielectric_constant": 16.4, "mean_born_charges_e": {"Ge": 2.22, "S": -1.83, "Te": -1.31}}, "run_times": ["r²SCAN+rVV10 relaxation, perturbation theory with a field and Allen–Feldman sums in our DFT code (100 atoms): 746 s on 16 vCPUs (AMD EPYC)."]}